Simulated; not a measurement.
{"formula": "LaTiGe", "space_group": "P4/nmm", "property": "phonon-limited electrical resistivity", "method": {"name": "An attempt at harmonic phonons and their coupling to each spin's electrons by linear response in PBEsol, without spin–orbit coupling", "program": "dft", "known_error": "It leaves out magnons and disorder of the spins, and in our tests it gave 0.24 to 0.79 times the measured resistivities of seven magnets that are ordered at 300 K, and Fe's current a polarisation of 21%, against 77% measured in a film (arXiv:2412.20531)."}, "notes": ["It's in PBEsol since we don't run r²SCAN's linear response on magnets.", "The remaining notes are on the crystal's structure and ground state.", "r²SCAN can give a metal moments that are too large, or that the real one lacks, and can choose the wrong order."], "caution": "The crystal's structure or ground state is in some doubt; see the notes after the results.", "structure": {"origin_choice": 2, "cell": {"a": 4.154, "c": 8.293}, "sites": [["La", "2c", 0.25, 0.25, 0.3486], ["Ti", "2a", 0.75, 0.25, 0], ["Ge", "2c", 0.25, 0.25, 0.7882]], "relaxed_in": "r²SCAN", "starting_structure": "a calculated one from the Materials Project"}, "values": {"resistivity_300K_microohm_cm": null}, "ground_state": {"method": "r²SCAN", "program": "dft", "energy_above_hull_meV_per_atom": 6, "magnetic_order": "antiferromagnetic"}, "notes_on_the_results": {"notes": ["No value is given. PBEsol loses its moments, so the response would be of another state than the ground state's. Either state may be the real one.", "The remaining notes are on the crystal's structure and ground state.", "In its magnetic order, a distortion shifts atoms by up to 0.04 Å, which is averaged out in the structure that is given."]}, "run_times": {"this_property": ["PBEsol single point (24 atoms, 16 k-points, spin-polarised): 24 s on 4 vCPUs (AMD EPYC).", "PBEsol single point, 2 runs (24 atoms, 180 k-points): 12 s and 30 s (spin-polarised) on 16 vCPUs (AMD EPYC).", "PBEsol relaxation (24 atoms, 80 k-points, 7 steps): 34 s on 16 vCPUs (AMD EPYC).", "Together these used 22 vCPU-minutes."]}}